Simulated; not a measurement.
{"formula": "KCN", "space_group": "Pmmn", "property": "relaxed structure and ground state", "method": {"name": "HSEsol", "program": "dft", "in_general": "The crystal is relaxed with density functional theory in a plane-wave PAW code, using HSEsol, a hybrid of PBEsol with a quarter of exact exchange at short range, with spin. DFT starts from a learned potential's guess (PET-MAD or PET-OMat) where that lies near the starting structure, and from the starting structure too where the guess goes far. A few collinear magnetic orders are tried wherever a moment survives, and the relaxation keeps the starting symmetry unless such an order lowers it. All this is at 0 K, for perfectly ordered crystals, without zero-point energy, spin–orbit coupling, a Hubbard U or long-range dispersion forces. Here r²SCAN relaxes each crystal first and searches its magnetic orders. HSEsol then relaxes it again on a coarser k-mesh, and its energy is corrected to the usual mesh by the change that r²SCAN shows between the two. In HSE06, where we tested it, that leaves an error of about 2 meV per atom in an insulator, and up to 20 in a metal. Where both functionals give a crystal no moments and a gap of over 0.15 eV, and r²SCAN shows that the coarser mesh displaces its structure, that is corrected in the same way.", "caveats": ["HSEsol keeps HSE06's screening length, which HSE06's authors chose partly by its agreement with 13 solids' measured band gaps, and this crystal may have been among them.", "At room temperature it is cubic, with its CN ions oriented at random. This is the ordered orthorhombic form that it takes when cold."]}, "structure": {"origin_choice": 2, "cell": {"a": 4.162, "b": 6.059, "c": 5.251}, "sites": [["K", "2a", 0.25, 0.25, 0.2233], ["C", "2b", 0.25, 0.75, 0.3617], ["N", "2b", 0.25, 0.75, 0.14]], "relaxed_in": "HSEsol", "starting_structure": "a calculated one from the Materials Cloud three-dimensional crystals database, as copied in the data set Massive Atomic Diversity", "before_relaxation": {"space_group": "Pmmn", "origin_choice": 2, "cell": {"a": 4.145, "b": 6.061, "c": 5.267}, "sites": [["K", "2a", 0.25, 0.25, 0.2275], ["C", "2b", 0.25, 0.75, 0.3602], ["N", "2b", 0.25, 0.75, 0.1366]]}}, "values": {"volume_Å3_per_atom": 22.07, "density_g_per_cm3": 1.63, "formation_energy_eV_per_atom": -0.251, "band_gap_eV": 6.8, "least_direct_gap_eV": 7.07, "magnetic_order": "none"}, "notes_on_the_results": {"notes": ["Relaxed KCN: space group Pmmn, 6 atoms in the primitive cell, 22.07 Å³ per atom, 1.63 g/cm³", "Neighbours: K has 4 N (2 at 2.82 and 2 at 3.06 Å) and 4 C (2 at 3.01 and 2 at 3.12 Å) [2 more C at 3.71 Å]. C has 1 N at 1.16 Å and 4 K (2 at 3.01 and 2 at 3.12 Å). N has 1 C at 1.16 Å and 4 K (2 at 2.82 and 2 at 3.06 Å).", "Formation energy: −0.251 eV per atom, from bcc K (space group Im-3m), graphite (space group P6_3/mmc) and N₂ molecules.", "Magnetism: no moments.", "r²SCAN had relaxed the crystal to 22.57 Å³ per atom.", "Band gap (HSEsol): 6.80 eV, indirect, from the zone-boundary point k = (0, 0, 0.5) to Γ. The least direct gap is 7.07 eV, at a point near k = (0, 0, 0.27). On this structure r²SCAN's gap is 5.67 eV, and its least direct gap is 5.93 eV. Here k is in the reciprocal axes of the conventional cell."]}, "run_times": {"this_calculation": ["r²SCAN single point, 4 runs (6 atoms): from 4 s (72 k-points, spin-polarised) to 6 s (300 k-points) on 4 vCPUs, summing to 19 s.", "r²SCAN relaxation (6 atoms, 72 k-points, 5 steps): 4 s on 4 vCPUs (AMD EPYC).", "HSEsol relaxation (6 atoms, 36 k-points, 4 steps): 19 s on 16 vCPUs (AMD EPYC).", "r²SCAN single point with band energies, 3 runs (6 atoms, 72 k-points): from 5 s (bands at 25 k-points) to 9 s (bands at 112 k-points) on 4 vCPUs (Intel Xeon), summing to 19 s.", "HSEsol single point with band energies (6 atoms, 54 k-points, bands at 3 k-points): 16 s on 16 vCPUs (Intel Xeon).", "Together these used 12 vCPU-minutes."]}}